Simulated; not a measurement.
{"formula": "C17H10BrNO3", "space_group": "P-1", "property": "Bader charges", "method": {"name": "r²SCAN+rVV10, with Bader's analysis of the density", "program": "our DFT code", "known_error": "In our tests on over 100 crystals, our DFT code's and VASP's mean charges of an element differed by 0.01 e in the median, and by about 0.3 e at most, in perchlorates, where our DFT code's match a calculation with all the electrons."}, "notes": ["Sites are numbered by element in the order of the structure's list, and are given only where an element's atoms differ by 0.05 e or more.", "A Bader charge is not an oxidation state: in a salt it's usually smaller, and in an alloy it also counts how the atoms share the space.", "Our own script averages the atoms' charges, and gives any maximum of the density on a bond between two like atoms of a non-metal or metalloid to those atoms.", "The remaining notes are on the crystal's structure and ground state.", "In a crystal of molecules, the gap in r²SCAN+rVV10 was typically 35 to 45% narrower than by G₀W₀ in our tests."], "values": {"mean_charges_e": {"C": 0.23, "H": 0.08, "O": -1.14, "N": -1.28, "Br": -0.08}, "charges_of_unlike_sites_e": {"C1": -0.12, "C2": 0.02, "C3": 0.53, "C4": 1.04, "C5": 0.0, "C6": 0.57, "C7": -0.02, "C8": -0.03, "C9": 0.0, "C10": 0.01, "C11": -0.02, "C12": -0.02, "C13": 0.06, "C14": 0.05, "C15": 0.47, "C16": 0.94, "C17": 0.47, "O1": -1.17, "O2": -1.13, "O3": -1.12}, "mean_basin_volumes_Å3": {"C": 9.5, "H": 6.4, "O": 15.2, "N": 15.1, "Br": 35.8}}, "structure": {"cell": {"a": 7.357, "b": 7.705, "c": 11.877, "alpha": 97.73, "beta": 93.63, "gamma": 101.77}, "sites": [["C", "2i", -0.0015, 0.2679, 0.1046], ["C", "2i", 0.0154, 0.2515, 0.9883], ["C", "2i", 0.0957, 0.7901, 0.3581], ["C", "2i", 0.1255, 0.2457, 0.3063], ["C", "2i", 0.1258, 0.2176, 0.1794], ["C", "2i", 0.1613, 0.0963, 0.3665], ["C", "2i", 0.1662, 0.191, 0.945], ["C", "2i", 0.1813, 0.8007, 0.4661], ["C", "2i", 0.2529, 0.1259, 0.4786], ["C", "2i", 0.2649, 0.9689, 0.5288], ["C", "2i", 0.2743, 0.1539, 0.1333], ["C", "2i", 0.2973, 0.1443, 0.0179], ["C", "2i", 0.3343, 0.2992, 0.5396], ["C", "2i", 0.3582, 0.9833, 0.6392], ["C", "2i", 0.4221, 0.3059, 0.6449], ["C", "2i", 0.4039, 0.6091, 0.1877], ["C", "2i", 0.435, 0.1513, 0.6936], ["H", "2i", 0.0287, 0.6607, 0.3099], ["H", "2i", 0.0899, 0.7176, 0.069], ["H", "2i", 0.1748, 0.1758, 0.8536], ["H", "2i", 0.1818, 0.6795, 0.5028], ["H", "2i", 0.2535, 0.5796, 0.1943], ["H", "2i", 0.324, 0.4191, 0.5042], ["H", "2i", 0.3729, 0.1127, 0.1901], ["H", "2i", 0.3652, 0.864, 0.6766], ["H", "2i", 0.4152, 0.0981, 0.9841], ["H", "2i", 0.4402, 0.5474, 0.1064], ["O", "2i", 0.0979, 0.3851, 0.3571], ["O", "2i", 0.4713, 0.7994, 0.201], ["O", "2i", 0.4944, 0.546, 0.2796], ["N", "2i", 0.0892, 0.9347, 0.3078], ["Br", "2i", 0.2133, 0.6497, 0.8434]], "relaxed_in": "r²SCAN+rVV10", "starting_structure": "a measured one from the Crystallography Open Database"}, "ground_state": {"method": "r²SCAN+rVV10", "program": "our DFT code", "energy_above_hull_meV_per_atom": 320, "magnetic_order": "none"}, "notes_on_the_results": {"notes": ["The remaining notes are on the crystal's structure and ground state.", "Its volume ends 6% smaller than in the measured structure from which it began. The calculation leaves out thermal and zero-point expansion."]}, "run_times": {"this_property": ["Our DFT code, r²SCAN+rVV10 single point with Bader charges (64 atoms, 64 k-points): 64 s on 16 vCPUs (Intel Xeon)."]}}